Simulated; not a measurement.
{"formula": "CaPd2F8", "space_group": "C2/m", "property": "altermagnetism and spin splitting", "method": {"name": "r²SCAN", "program": "dft", "known_error": "Its classing of a given order agreed with a second analysis for all 137 antiferromagnets in our tests, so it is as sure as the calculated order and structure."}, "notes": ["The remaining notes are on the crystal's structure and ground state.", "r²SCAN can choose the wrong magnetic order, or give one to a crystal that really has none."], "caution": "The crystal's structure or ground state is in some doubt; see the notes after the results.", "values": {"is_altermagnet": false, "largest_spin_moment_within_a_sphere_μB": 0.53}, "structure": {"cell": {"a": 9.705, "b": 7.202, "c": 4.492, "beta": 93.79}, "sites": [["Ca", "2a", 0, 0, 0], ["Pd", "4i", 0.3821, 0, 0.7421], ["F", "4i", 0.1842, 0, 0.7299], ["F", "4i", 0.4102, 0, 0.2445], ["F", "8j", 0.1148, 0.2323, 0.2528]], "relaxed_in": "r²SCAN", "starting_structure": "a calculated one from the Alexandria database"}, "ground_state": {"method": "r²SCAN", "program": "dft", "energy_above_hull_meV_per_atom": 69, "magnetic_order": "antiferromagnetic"}, "notes_on_the_results": {"notes": ["In the calculated order, spins are parallel out to 3.15 Å, and opposed in all of the Pd–Pd pairs at 3.26 Å and in all at 4.49 Å. The real crystal's pattern can be another.", "It isn't an altermagnet, since a translation takes one spin's atoms to the other's, which makes the two spins' bands the same at every k-point. None of the orders that were searched is one.", "The remaining notes are on the crystal's structure and ground state.", "Without a U, the gap in r²SCAN of a compound with moments on an open d shell can be several times too narrow."]}}